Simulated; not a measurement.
{"formula": "HgF", "space_group": "I4/mmm", "property": "relaxed structure and ground state", "method": {"name": "r²SCAN+D3", "program": "dft", "in_general": "The crystal is relaxed with density functional theory in a plane-wave PAW code, using r²SCAN+D3, with spin. That is r²SCAN, a meta-GGA functional, with the D3(BJ) correction for dispersion forces. DFT starts from a learned potential's guess (PET-MAD or PET-OMat) where that lies near the starting structure, and from the starting structure too where the guess goes far. A few collinear magnetic orders are tried wherever a moment survives, and the relaxation keeps the starting symmetry unless such an order lowers it. All this is at 0 K, for perfectly ordered crystals, without zero-point energy, spin–orbit coupling or a Hubbard U. D3 adds an attraction between pairs of atoms, whose strength goes by their elements and their numbers of neighbours. It is used with Becke–Johnson damping and without its three-body term. D4 has one, but its pair terms differ too, since they depend on charges and have other fitted numbers. In the binding between layers, chains or molecules, that difference outweighed the triples in about half of 38 crystals that we compared. For some elements the pairs' strength can change abruptly with the number of neighbours, which put steps of up to 75 meV per atom in the energies of their measured crystals as we scaled the cells. Such steps turned up with Cr, Mn, Fe, Co, Ni, Ge, Mo, Tc, Ru, Pd, In, Sn, W, Re, Tl and Pb, though seldom with some of them."}, "values": {"volume_Å3_per_atom": 18.06, "density_g_per_cm3": 10.1, "formation_energy_eV_per_atom": -1.362, "band_gap_eV": 1.7, "least_direct_gap_eV": 2.91, "magnetic_order": "none"}, "structure": {"cell": {"a": 3.626, "c": 10.989}, "sites": [["Hg", "4e", 0, 0, 0.1151], ["F", "4e", 0, 0, 0.3108]], "relaxed_in": "r²SCAN+D3", "starting_structure": "a measured one from the Crystallography Open Database", "before_relaxation": {"space_group": "I4/mmm", "cell": {"a": 3.66, "c": 10.9}, "sites": [["Hg", "4e", 0, 0, 0.111], ["F", "4e", 0, 0, 0.323]]}}, "measured": ["Measured at an unlisted temperature: a = 3.660 Å and c = 10.900 Å (Wyckoff, Crystal Structures, volume 1, 1963; COD 9008977). The relaxed volume is 1.1% smaller. In the measured cell, the relaxed fractional coordinates put every atom within 0.14 Å of its measured place."], "notes_on_the_results": {"notes": ["Relaxed HgF: space group I4/mmm, 4 atoms in the primitive cell, 18.06 Å³ per atom, 10.10 g/cm³", "Neighbours: Hg has 5 F (1 at 2.15 and 4 at 2.69 Å) and 1 Hg at 2.53 Å. F has 5 Hg (1 at 2.15 and 4 at 2.69 Å).", "The strongest bonds, judged by their lengths, form separate Hg₂F₂ groups, and the shortest contact between those is Hg–F at 2.69 Å.", "Formation energy: −1.362 eV per atom, from solid Hg (space group R-3m) and F₂ molecules.", "Magnetism: no moments survive from a start with parallel spins.", "Band gap (r²SCAN+D3): 1.70 eV, indirect, from the zone-boundary point k = (0.5, 0.5, 0.5) to the zone-boundary point k = (0, 0, 1). The least direct gap is 2.91 eV, at the zone-boundary point k = (0, 0, 1). Here k is in the reciprocal axes of the conventional cell."]}, "run_times": {"this_calculation": ["r²SCAN+D3 single point (4 atoms, 147 k-points, spin-polarised): 3 s on 4 vCPUs (AMD EPYC).", "r²SCAN+D3 relaxation, 2 runs (4 atoms): 4 s (147 k-points, 7 steps) and 11 s (512 k-points, 3 steps) on 4 vCPUs.", "r²SCAN+D3 single point with band energies, 2 runs (4 atoms, 147 k-points): 3 s (bands at 13 k-points) and 4 s (bands at 87 k-points) on 4 vCPUs (AMD EPYC).", "s-dftd3, D3 dispersion energies at several volumes (4 atoms): 1 s on 4 vCPUs (Intel Xeon).", "Together these used 1.7 vCPU-minutes."]}}